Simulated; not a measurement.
{"formula": "LaRh3P2", "space_group": "C2/m", "property": "relaxed structure and formation energy", "method": {"name": "r²SCAN", "program": "dft", "known_error": "On compounds other than oxides and halides in our tests, it missed measured formation enthalpies by 0.06 eV per atom and volumes by 1.6% on average. Its competing phases and elements may have used any of our builds. Put on one zero, their energies agreed within 0.13 meV per atom in nine of ten, but about one magnetic run in fifty ended in another state."}, "notes": ["A learned potential took the relaxation's first steps, and DFT finished it. No distortion of lower symmetry was looked for, except any that an order of spins or orbitals brings, so the crystal may be unstable against one.", "The hull is built from a list of measured and predicted phases of these elements, in the same method. Most of those were relaxed by a learned potential and then loosely by DFT, which in a few left the potential's cell as it was.", "In our tests the cohesive energies of 22 transition metals missed by 0.4 eV per atom on average, and a compound carries its elements' errors in proportion.", "The states at the Fermi level are averaged over about 0.1 eV.", "A label such as La1 counts that element's sites, in the structure's order.", "The formation energy is relative to double hcp La, fcc Rh and black P (measured enthalpies usually start from red P or else from white P, which lies higher).", "Our list of phases has no other structure of this formula, so none was compared."], "structure": {"cell": {"a": 16.008, "b": 3.929, "c": 9.744, "beta": 107.51}, "sites": [["La", "2a", 0, 0, 0], ["La", "4i", 0.1543, 0, 0.6961], ["Rh", "2d", 0, 0.5, 0.5], ["Rh", "4i", 0.0466, 0, 0.3311], ["Rh", "4i", 0.2236, 0, 0.3962], ["Rh", "4i", 0.3226, 0, 0.0448], ["Rh", "4i", 0.3682, 0, 0.7902], ["P", "4i", 0.1991, 0, 0.1308], ["P", "4i", 0.362, 0, 0.5522], ["P", "4i", 0.4654, 0, 0.2269]], "relaxed_in": "r²SCAN", "before_relaxation": {"source": "a calculated one from the Alexandria database", "space_group": "C2/m", "cell": {"a": 16.098, "b": 3.949, "c": 9.79, "beta": 107.79}, "sites": [["La", "2a", 0, 0, 0], ["La", "4i", 0.1544, 0, 0.696], ["Rh", "2d", 0, 0.5, 0.5], ["Rh", "4i", 0.0457, 0, 0.3307], ["Rh", "4i", 0.2234, 0, 0.3955], ["Rh", "4i", 0.3224, 0, 0.0433], ["Rh", "4i", 0.3697, 0, 0.7907], ["P", "4i", 0.1986, 0, 0.1302], ["P", "4i", 0.3626, 0, 0.5512], ["P", "4i", 0.4642, 0, 0.2256]]}}, "values": {"formation_energy_eV_per_atom": -1.134, "energy_above_hull_meV_per_atom": 27, "cohesive_energy_eV_per_atom": 5.64, "band_gap_eV": 0.0, "states_at_fermi_level_per_eV_per_atom": 0.33, "unenhanced_sommerfeld_coefficient_mJ_per_K2_per_mol_of_atoms": 0.78, "density_g_per_cm3": 8.69, "volume_Å3_per_atom": 16.24, "magnetic_order": "none", "dimensions_of_bonding": 3, "is_polar": false, "nearest_neighbours_Å": {"Rh–P": 2.28, "La–P": 2.99}, "neighbours": {"La1": "6 P (2 at 3.06 and 4 at 3.13 Å), 10 Rh (2 at 3.09, 4 at 3.15 and 4 at 3.59 Å) and 2 La at 3.93 Å [LaP₆ octahedron, angles 78 to 102°]", "La2": "6 P (2 at 2.99, 2 at 3.07 and 2 at 3.14 Å), 11 Rh at 3.09 to 3.65 Å and 2 La at 3.93 Å [LaP₆ trigonal prism; 2 more P at 3.98 to 4.08 Å]", "Rh1": "4 P (2 at 2.41 and 2 at 2.55 Å), 4 Rh at 2.80 Å and 4 La at 3.28 Å", "Rh2 and Rh3": "4 P at 2.28 to 2.53 Å, 5 Rh at 2.71 to 2.84 Å and 3 La at 3.09 to 3.45 Å", "Rh4": "4 P (1 at 2.37, 1 at 2.44 and 2 at 2.56 Å), 3 Rh (1 at 2.79 and 2 at 2.97 Å) and 5 La (2 at 3.13, 2 at 3.59 and 1 at 3.65 Å) [RhP₄ tetrahedron, angles 100 to 116°]", "Rh5": "4 P (1 at 2.29, 2 at 2.47 and 1 at 2.72 Å), 5 Rh (2 at 2.78, 1 at 2.79 and 2 at 2.84 Å) and 3 La (2 at 3.15 and 1 at 3.27 Å)", "P1": "6 Rh at 2.37 to 2.56 Å and 3 La (1 at 3.06 and 2 at 3.14 Å)", "P2": "7 Rh at 2.28 to 2.53 Å and 2 La at 3.07 Å", "P3": "5 Rh at 2.41 to 2.72 Å and 4 La (2 at 2.99 and 2 at 3.13 Å)"}, "lowest_mixture_of_other_formulas": [{"formula": "La7Rh17P12", "space_group": "C2/m", "share_of_atoms": 0.857, "formation_energy_eV_per_atom": -1.214, "structure_is_by_analogy": true}, {"formula": "Rh2P", "space_group": "Fm-3m", "share_of_atoms": 0.143, "formation_energy_eV_per_atom": -0.844, "structure_is_from": "the Materials Project"}], "energy_above_that_mixture_meV_per_atom": 27}, "notes_on_the_results": {"notes": ["Through its 6 P, La1 shares edges with 4 La and 10 Rh, and corners with 8 La (La–P–La 138 to 148°) and 12 Rh. Through its 6 P, La2 shares faces with 2 La, edges with 1 La and 11 Rh, and corners with 4 La (La–P–La 138 to 148°) and 14 Rh. Through its 4 P, each Rh shares edges with 3 to 5 La and 3 to 7 Rh, and corners with 3 to 6 La and 6 to 13 Rh (Rh–P–Rh 100 to 147°).", "The relaxed crystal is itself among the listed phases, one from Alexandria.", "No lower state came from starting with parallel spins."]}, "run_times": {"relaxation_and_ground_state": ["The learned potential PET-MAD, first guess at the structure, which DFT may not use (18 atoms): 7 s on 4 vCPUs (Intel Xeon).", "r²SCAN single point (18 atoms, 36 k-points, spin-polarised): 29 s on 4 vCPUs (AMD EPYC).", "r²SCAN single point, 4 runs (18 atoms): from 10 s (120 k-points, light settings) to 23 s (120 k-points, spin-polarised, light settings) on 16 vCPUs (AMD EPYC), summing to 70 s.", "r²SCAN relaxation (18 atoms, 144 k-points, 6 steps): 25 s on 16 vCPUs (AMD EPYC).", "r²SCAN single point with band energies (18 atoms, 180 k-points, bands at 277 k-points): 37 s on 16 vCPUs (AMD EPYC).", "Together these used 38 vCPU-minutes."]}}